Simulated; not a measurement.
{"material": "amorphous SiO₂/largely crystalline HfO₂ with an oxide layer of 50% Y and 50% Zr", "family": "dipole layers between amorphous silica and largely crystalline hafnia", "design": {"dopant": "Y", "codopant": "Zr", "share": 50}, "added_cations_1e14_per_cm2": {"Y": 3.63, "Zr": 3.63}, "method": "Learned potentials made this structure. NEP89 quenched the two films, and PET-MAD relaxed them, and then, with every mass set to 25 u, melted the middle of the stack at 5000 K, held it at 3200 K for 4.5 ps, cooled it to 1400 K in 9 ps and then to 100 K, and relaxed it. r²SCAN at 500 eV (PAW, Γ point, dipole correction) then relaxed it for up to 12 steps, towards 0.12 eV/Å. Atoms tagged 0 stayed where the potentials put them, and those tagged 2 moved as one body. The undoped stacks' and crystalline oxides' values were calculated beforehand in the DFT code, with the same PAW files. A threshold shift is the vacuum step of a blank, which is the same stack with a layer of HfO₂, less this stack's.", "check_against_measurements": "This method missed its check: for six elements, differences between mean shifts were 0.32 V off, where 0.25 was allowed and predicting no change gives 0.44. That supports a large change's direction, and not its size. The other quantities are unchecked. Measured with Y alone, in other stacks: −0.14 V for 0.1 nm of its oxide, and −0.22 V for 0.7 nm (Zheng et al., IEEE Transactions on Electron Devices, 2022). No measured shift was compared for Zr.", "limits": "There is no silicon channel, gate metal or fixed charge, and the layer was put at the interface by hand. The potentials have no explicit long-range electrostatics. PET-MAD's energies favour large dipoles more than r²SCAN's do, so it probably exaggerates differences between layers. The slab's free faces can set its gap. The melt's height is fixed by an assumed volume for each oxide, which the added thickness mostly repeats.", "note": "This is one small glass. Its step scatters from glass to glass by 0.6 to 1.2 V, depending on the layer, so only the mean of many is a prediction. A state's shares are as the DFT code divides it among the atoms, and another division would give other shares.", "zero_of_the_shifts": "The blank only adds HfO₂ to HfO₂, which should shift nothing, yet its vacuum step lies 0.26 ± 0.05 V from that of the stack with no layer, for an unknown cause. So the zero of these shifts is unsure by about that much, and those from the blank were mostly more negative than the measured ones.", "threshold_shift_of_all_cells_V": {"mean": -0.286, "standard_error": 0.068, "cells": 128, "mean_from_the_stack_with_no_layer": -0.021}, "r2SCAN": {"vacuum_step_hafnia_less_silica_eV": 0.429, "slab_gap_eV": 3.805, "highest_filled_state_shares": {"Si": 0.0, "O": 0.95, "Hf": 0.05, "Zr": 0.0, "Y": 0.0}, "lowest_empty_state_shares": {"Si": 0.2, "O": 0.69, "Hf": 0.0, "Zr": 0.01, "Y": 0.1}, "threshold_shift_V": -2.571, "largest_force_left_eV_per_angstrom": 0.107, "dopants": {"Y": {"effective_coordination_number": 4.57, "oxygen_bond_angstrom": 2.205, "share_of_its_oxygens_on_Si": 0.65, "share_of_its_oxygens_on_Hf": 0.24}, "Zr": {"effective_coordination_number": 5.18, "oxygen_bond_angstrom": 2.066, "share_of_its_oxygens_on_Si": 0.43, "share_of_its_oxygens_on_Hf": 0.57}}, "Si_O_Si_bridges": 39, "oxygens_on_one_Si": 18, "O_O_bonds": 0}, "structure_from_the_learned_potentials": {"cell_angstrom": [10.5, 10.5, 29.0], "elements": "Si Si O O O Si O Si Si O O Si O O Si O O O O O O Si O O Si Si Si Si O O O Si O O O O Si O Si O O O O O Si O O O Si O O Si O Si O O Si O O O Si O Si O O O O O Si O Si O Hf O Hf O O O O O O O O O Hf Hf Hf Hf O O O O O O O Hf Hf Hf O O O O O Hf Hf O O O O Hf O Hf O O O Hf O Hf Hf O Hf O O Hf O O O O Hf Hf Hf O Hf O O O O O Hf O Hf O O O O O O O O Zr Zr Y O O Y O O Y O O Zr O Y O Zr O", "tags": "1101001110111000010010110100001001100010000000110111110001011111001110111111111111212121212221121122212222212222121221221212122121211121211112221111111111111111111111", "positions_angstrom": [[1.448, 7.214, 10.139], [5.72, 7.516, 9.338], [6.332, 1.3, 5.049], [5.476, 4.642, 13.164], [5.314, 8.679, 8.256], [4.929, 1.329, 5.903], [9.149, 1.102, 13.041], [8.205, 1.538, 11.8], [2.049, 3.59, 13.783], [9.841, 3.925, 6.776], [7.003, 2.505, 12.342], [10.248, 8.68, 11.912], [3.15, 0.985, 15.48], [1.359, 10.039, 5.296], [8.41, 9.022, 7.243], [3.289, 8.158, 5.476], [5.456, 6.79, 6.272], [0.653, 8.048, 9.044], [3.045, 9.826, 7.489], [9.927, 9.384, 6.814], [4.572, 6.504, 9.847], [8.284, 3.799, 7.238], [2.831, 2.277, 13.197], [8.685, 6.314, 13.471], [10.483, 0.13, 5.941], [3.921, 1.459, 14.09], [7.74, 1.018, 5.823], [6.879, 6.454, 6.967], [4.402, 2.863, 5.983], [0.426, 1.409, 6.811], [9.109, 2.224, 10.628], [3.821, 6.833, 6.255], [3.861, 0.31, 5.212], [0.547, 9.915, 11.329], [1.25, 5.303, 18.026], [8.003, 7.577, 6.638], [0.567, 2.962, 7.202], [3.082, 6.84, 7.733], [9.552, 3.528, 9.767], [7.867, 2.301, 6.81], [8.279, 9.181, 8.835], [9.19, 0.723, 5.07], [6.716, 6.516, 8.586], [3.444, 5.372, 5.629], [4.472, 10.071, 8.262], [1.948, 3.514, 6.628], [0.543, 7.192, 11.556], [3.905, 10.415, 9.731], [2.856, 9.693, 5.858], [4.591, 7.042, 12.76], [8.207, 9.984, 14.815], [3.44, 5.8, 8.922], [6.326, 8.426, 10.555], [7.543, 4.886, 15.752], [8.104, 3.951, 8.83], [0.556, 2.949, 8.82], [3.469, 4.04, 6.578], [2.648, 8.669, 13.829], [7.447, 10.14, 6.605], [2.299, 8.726, 16.513], [6.289, 3.315, 13.58], [5.23, 2.374, 14.387], [4.329, 5.725, 13.621], [2.635, 8.254, 10.529], [3.98, 4.497, 8.083], [5.157, 0.792, 7.436], [2.082, 5.734, 9.814], [7.536, 0.235, 11.022], [9.415, 0.554, 14.571], [7.414, 4.981, 6.542], [7.756, 9.27, 10.382], [8.788, 8.444, 11.272], [7.758, 1.168, 19.771], [5.763, 8.54, 16.394], [7.747, 6.412, 19.869], [9.568, 0.061, 19.824], [6.32, 4.607, 16.807], [5.946, 0.058, 19.962], [6.058, 5.216, 19.898], [2.582, 7.835, 20.261], [5.835, 2.528, 20.356], [9.444, 2.49, 20.298], [2.4, 9.551, 23.942], [9.174, 7.967, 20.122], [2.398, 2.866, 22.417], [0.607, 1.409, 19.735], [5.898, 8.115, 22.422], [8.378, 7.958, 14.826], [4.148, 6.712, 21.936], [4.21, 7.614, 18.243], [9.4, 9.547, 23.947], [7.648, 9.234, 22.13], [2.398, 1.49, 23.889], [9.429, 5.403, 19.722], [4.482, 0.071, 13.468], [4.15, 0.201, 23.514], [2.57, 3.894, 18.693], [5.949, 9.03, 18.538], [2.399, 6.741, 23.892], [0.649, 9.234, 22.127], [0.652, 6.713, 21.936], [7.051, 7.177, 18.147], [0.648, 3.984, 22.124], [5.899, 2.867, 22.417], [7.65, 0.2, 23.515], [2.396, 4.299, 23.943], [7.647, 6.714, 21.936], [2.362, 2.621, 20.29], [4.148, 1.463, 21.933], [7.649, 5.45, 23.516], [0.651, 1.462, 21.931], [9.399, 2.866, 22.416], [10.005, 8.531, 13.492], [5.9, 4.295, 23.946], [5.845, 7.856, 20.306], [4.148, 5.45, 23.518], [7.65, 1.462, 21.932], [5.393, 6.515, 16.8], [0.65, 5.45, 23.514], [9.399, 6.737, 23.89], [9.558, 9.122, 18.399], [4.149, 3.985, 22.129], [0.688, 10.479, 17.854], [9.399, 8.116, 22.421], [2.484, 5.265, 20.198], [4.152, 9.237, 22.125], [9.399, 1.486, 23.885], [0.433, 10.375, 14.868], [2.4, 8.117, 22.42], [2.45, 9.035, 18.581], [0.65, 0.201, 23.513], [1.107, 2.546, 17.977], [4.226, 6.406, 19.889], [7.72, 9.964, 18.214], [5.898, 9.544, 23.951], [4.142, 2.5, 18.344], [9.4, 4.297, 23.944], [1.839, 3.301, 15.4], [4.178, 1.086, 19.818], [2.332, 0.098, 19.904], [0.68, 6.321, 19.778], [5.9, 1.485, 23.884], [7.65, 3.985, 22.127], [5.896, 6.736, 23.892], [0.725, 6.326, 14.534], [7.061, 6.446, 15.411], [9.878, 4.736, 10.759], [4.285, 6.159, 15.206], [7.48, 3.787, 14.565], [1.133, 1.342, 16.258], [10.219, 5.554, 12.669], [0.427, 4.864, 16.13], [0.53, 3.824, 13.28], [7.397, 2.375, 18.281], [1.642, 9.941, 9.482], [9.639, 8.115, 16.279], [4.199, 5.097, 18.168], [4.06, 9.428, 15.484], [9.756, 1.795, 15.604], [8.929, 4.882, 16.478], [1.094, 8.295, 14.952], [0.704, 7.898, 18.547], [4.018, 8.906, 12.058], [4.192, 10.167, 18.152], [5.881, 3.59, 18.602], [2.912, 4.91, 13.378]]}, "structure_after_r2SCAN": {"cell_angstrom": [10.5, 10.5, 29.0], "elements": "Si Si O O O Si O Si Si O O Si O O Si O O O O O O Si O O Si Si Si Si O O O Si O O O O Si O Si O O O O O Si O O O Si O O Si O Si O O Si O O O Si O Si O O O O O Si O Si O Hf O Hf O O O O O O O O O Hf Hf Hf Hf O O O O O O O Hf Hf Hf O O O O O Hf Hf O O O O Hf O Hf O O O Hf O Hf Hf O Hf O O Hf O O O O Hf Hf Hf O Hf O O O O O Hf O Hf O O O O O O O O Zr Zr Y O O Y O O Y O O Zr O Y O Zr O", "tags": "1101001110111000010010110100001001100010000000110111110001011111001110111111111111212121212221121122212222212222121221221212122121211121211112221111111111111111111111", "positions_angstrom": [[1.495, 7.244, 10.086], [5.713, 7.505, 9.32], [6.332, 1.3, 5.049], [5.881, 4.534, 13.013], [5.314, 8.679, 8.256], [4.929, 1.329, 5.903], [9.29, 0.997, 13.002], [8.366, 1.397, 11.741], [2.394, 3.336, 13.612], [9.841, 3.925, 6.776], [7.116, 2.334, 12.155], [10.208, 8.542, 11.871], [3.481, 0.704, 15.359], [1.359, 10.039, 5.296], [8.41, 9.022, 7.243], [3.289, 8.158, 5.476], [5.456, 6.79, 6.272], [0.761, 8.095, 8.967], [3.045, 9.826, 7.489], [9.927, 9.384, 6.814], [4.572, 6.5, 9.842], [8.284, 3.799, 7.238], [3.119, 1.971, 13.058], [9.011, 6.175, 13.431], [10.483, 0.13, 5.941], [4.247, 1.222, 13.994], [7.74, 1.018, 5.823], [6.879, 6.454, 6.967], [4.402, 2.863, 5.983], [0.426, 1.409, 6.811], [9.215, 2.096, 10.534], [3.821, 6.833, 6.255], [3.861, 0.31, 5.212], [0.4, 9.825, 11.241], [1.851, 4.873, 17.852], [8.003, 7.577, 6.638], [0.567, 2.962, 7.202], [3.082, 6.84, 7.733], [9.576, 3.464, 9.74], [7.867, 2.301, 6.81], [8.279, 9.181, 8.835], [9.19, 0.723, 5.07], [6.716, 6.516, 8.586], [3.444, 5.372, 5.629], [4.472, 10.071, 8.262], [1.948, 3.514, 6.628], [0.555, 7.129, 11.443], [3.936, 10.422, 9.73], [2.856, 9.693, 5.858], [4.822, 6.902, 12.727], [8.478, 9.845, 14.86], [3.444, 5.794, 8.915], [6.326, 8.391, 10.539], [8.101, 4.48, 15.544], [8.104, 3.951, 8.83], [0.556, 2.949, 8.82], [3.469, 4.04, 6.578], [2.93, 8.684, 13.66], [7.447, 10.14, 6.605], [2.762, 8.299, 16.274], [6.556, 3.143, 13.44], [5.45, 2.283, 14.278], [4.668, 5.516, 13.501], [2.67, 8.263, 10.556], [3.98, 4.497, 8.083], [5.157, 0.792, 7.436], [2.091, 5.737, 9.796], [7.663, 0.103, 11.025], [9.65, 0.403, 14.506], [7.414, 4.981, 6.542], [7.799, 9.155, 10.384], [8.752, 8.226, 11.248], [8.313, 0.67, 19.56], [6.427, 8.126, 16.026], [8.316, 5.935, 19.637], [10.129, -0.448, 19.688], [6.944, 4.161, 16.664], [6.453, -0.447, 19.735], [6.644, 4.73, 19.673], [3.151, 7.32, 20.008], [6.408, 2.014, 20.13], [10.0, 1.99, 20.069], [2.98, 9.013, 23.719], [9.794, 7.438, 19.929], [2.978, 2.329, 22.194], [1.15, 0.911, 19.541], [6.478, 7.578, 22.199], [8.547, 7.785, 14.878], [4.729, 6.174, 21.713], [4.786, 7.177, 17.994], [9.98, 9.009, 23.724], [8.228, 8.696, 21.907], [2.978, 0.953, 23.666], [9.985, 4.918, 19.428], [4.933, -0.122, 13.4], [4.731, -0.336, 23.291], [3.136, 3.426, 18.51], [6.515, 8.575, 18.319], [2.979, 6.203, 23.669], [1.229, 8.696, 21.904], [1.232, 6.175, 21.712], [7.61, 6.748, 17.92], [1.228, 3.446, 21.901], [6.479, 2.33, 22.194], [8.23, -0.338, 23.292], [2.976, 3.761, 23.72], [8.227, 6.176, 21.713], [2.971, 2.088, 20.076], [4.728, 0.925, 21.71], [8.229, 4.913, 23.292], [1.231, 0.924, 21.708], [9.979, 2.329, 22.193], [10.104, 8.426, 13.452], [6.48, 3.758, 23.723], [6.409, 7.362, 20.072], [4.728, 4.913, 23.294], [8.23, 0.925, 21.709], [5.922, 6.026, 16.61], [1.23, 4.912, 23.291], [9.979, 6.2, 23.666], [10.123, 8.678, 18.217], [4.729, 3.447, 21.906], [1.116, 10.097, 17.602], [9.979, 7.579, 22.198], [3.06, 4.76, 20.015], [4.732, 8.699, 21.902], [9.979, 0.949, 23.662], [0.712, 10.249, 14.647], [2.98, 7.579, 22.196], [3.019, 8.522, 18.334], [1.23, -0.336, 23.29], [1.633, 2.129, 17.872], [4.792, 5.923, 19.673], [8.279, 9.511, 18.058], [6.478, 9.007, 23.728], [4.707, 2.033, 18.122], [9.98, 3.759, 23.721], [2.19, 3.1, 15.242], [4.716, 0.614, 19.585], [2.9, -0.42, 19.614], [1.221, 5.858, 19.57], [6.48, 0.947, 23.661], [8.23, 3.447, 21.904], [6.476, 6.198, 23.669], [1.168, 6.285, 14.213], [7.51, 5.996, 15.272], [9.931, 4.648, 10.725], [4.667, 5.81, 15.11], [7.867, 3.437, 14.333], [1.448, 1.144, 16.106], [10.484, 5.404, 12.585], [1.046, 4.904, 15.912], [0.9, 3.658, 13.107], [7.948, 1.865, 18.056], [1.675, 9.981, 9.562], [10.016, 7.828, 16.151], [4.769, 4.634, 17.959], [4.55, 9.152, 15.412], [10.053, 1.584, 15.571], [9.566, 4.501, 16.097], [1.397, 8.239, 14.743], [1.26, 7.434, 18.296], [4.25, 8.783, 11.982], [4.758, 9.696, 17.804], [6.457, 3.093, 18.394], [3.311, 4.623, 13.229]]}, "run_times": ["melt and quench of 2 cells with the learned potential PET-MAD, 64 runs (166 atoms): 2,063 to 6,118 s each on 4 vCPUs (AMD EPYC, Intel Xeon).", "r²SCAN relaxation, 128 runs (166 atoms): 125 to 1,102 s each on 16 vCPUs (AMD EPYC, Intel Xeon).", "HSE06 single point, 4 runs (166 atoms): 423 to 1,475 s each on 16 vCPUs (AMD EPYC, Intel Xeon)."]}